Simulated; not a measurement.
{"formula": "C10H8F2O2", "space_group": "P-1", "property": "band gap", "method": {"name": "HSE06, without phonons or spin–orbit coupling, but for the values that name the coupling", "program": "dft", "known_error": "In our tests on crystals of molecules or rare-gas atoms, HSE06's gap was 2 to 4.6 eV narrower than our G₀W₀'s and 3.8 narrower than one measured band gap, though 0.3 above one edge of absorption."}, "notes": ["HSE06's band edges were sought on its k-mesh, at points where the ground state's bands lie at or near their edges, and where its own levels pointed to a narrower gap. So a place that symmetry doesn't fix is usually taken from those bands, and is only rough.", "Coordinates of k are in the reciprocal axes of the conventional cell."], "values": {"band_gap_eV": 6.12, "gap_type": "indirect, but nearly direct", "valence_top_at": "zone-boundary point k = (0.5, 0, 0)", "conduction_bottom_at": "near k = (0.21, 0.09, −0.41)", "least_direct_gap_eV": 6.14, "least_direct_gap_at": "near k = (0.31, 0.1, −0.6)", "band_gap_with_spin_orbit_eV": 6.12}, "structure": {"cell": {"a": 5.961, "b": 6.273, "c": 10.493, "alpha": 93.58, "beta": 101.73, "gamma": 92.96}, "sites": [["C", "2i", 0.0369, 0.4262, 0.287], ["C", "2i", 0.0241, 0.2336, 0.1802], ["C", "2i", 0.0595, 0.9227, 0.7254], ["C", "2i", 0.0427, 0.7325, 0.621], ["C", "2i", 0.0862, 0.7522, 0.9577], ["C", "2i", 0.2131, 0.2236, 0.4352], ["C", "2i", 0.1975, 0.0334, 0.3308], ["C", "2i", 0.2939, 0.3826, 0.3429], ["C", "2i", 0.2791, 0.1918, 0.2368], ["C", "2i", 0.4372, 0.6902, 0.0961], ["H", "2i", 0.0282, 0.4183, 0.7335], ["H", "2i", 0.2003, 0.0435, 0.7544], ["H", "2i", 0.2594, 0.8766, 0.3504], ["H", "2i", 0.4331, 0.5054, 0.3706], ["H", "2i", 0.4078, 0.1635, 0.1786], ["H", "2i", 0.3812, 0.53, 0.1165], ["H", "2i", 0.3832, 0.3032, 0.9109], ["H", "2i", 0.4072, 0.8061, 0.1713], ["O", "2i", 0.0111, 0.2522, 0.9512], ["O", "2i", 0.3132, 0.7384, 0.9697], ["F", "2i", 0.2034, 0.6933, 0.5482], ["F", "2i", 0.3073, 0.2146, 0.5645]], "relaxed_in": "r²SCAN+rVV10", "starting_structure": "a measured one from the Crystallography Open Database"}, "ground_state": {"method": "r²SCAN+rVV10", "program": "dft", "energy_above_hull_meV_per_atom": 505, "band_gap_eV": 4.85, "magnetic_order": "none"}, "notes_on_the_results": {"notes": ["Spin–orbit coupling doesn't change the gap in r²SCAN on this structure, and so is taken not to change HSE06's.", "The remaining notes are on the crystal's structure and ground state.", "Its volume ends 7% smaller than in the measured structure from which it began. The calculation leaves out thermal and zero-point expansion."]}, "run_times": {"this_property": ["HSE06 single point with band energies (44 atoms, 18 k-points, bands at 8 k-points): 22 s on 16 vCPUs (AMD EPYC).", "r²SCAN single point, 2 runs (44 atoms): 5 s (30 k-points) and 14 s (108 k-points) on 16 vCPUs (AMD EPYC).", "r²SCAN single point with band energies, 3 runs (44 atoms, 30 k-points): from 8 s (bands at 15 k-points) to 18 s (bands at 109 k-points) on 16 vCPUs (AMD EPYC), summing to 39 s.", "r²SCAN+SOC single point with band energies (44 atoms, 30 k-points, with a search for the band edges over many further k-points): 25 s on 16 vCPUs (AMD EPYC).", "Together these used 28 vCPU-minutes.", "Of these, the runs added for a study of the band edges with spin–orbit coupling (methods run: r²SCAN, r²SCAN+SOC) used 22 vCPU-minutes.", "A calculation may also rest on runs that weren't added for it."]}}